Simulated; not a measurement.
{"formula": "TiMn4Sn", "space_group": "F-43m", "property": "a calculation that gave no result", "of": {"calculation": "magnetocrystalline anisotropy", "settings": {"functional": "r2SCAN", "self-consistent": false}}, "method": {"name": "magnetocrystalline anisotropy, for the crystal as relaxed in r²SCAN", "program": "dft"}, "notes": ["The remaining notes are on the crystal's structure and ground state.", "r²SCAN can give a metal moments that are too large, or that the real one lacks, and can choose the wrong order."], "caution": "The crystal's structure or ground state is in some doubt; see the notes after the results.", "structure": {"cell": {"a": 7.05}, "sites": [["Ti", "4a", 0, 0, 0], ["Mn", "16e", 0.6243, 0.6243, 0.6243], ["Sn", "4c", 0.25, 0.25, 0.25]], "relaxed_in": "r²SCAN", "starting_structure": "a calculated one from the Alexandria database"}, "ground_state": {"method": "r²SCAN", "program": "dft", "energy_above_hull_meV_per_atom": 125, "magnetic_order": "antiferromagnetic"}, "notes_on_the_results": {"notes": ["The anisotropy is not settled, since the spins' response to spin–orbit coupling comes out unstable. An unstable response may be the method's fault, or the calculated collinear order may be no minimum.", "The remaining notes are on the crystal's structure and ground state.", "In its magnetic order, a distortion strains the crystal by up to 0.5% and shifts atoms by up to 0.03 Å, which is averaged out in the structure that is given."]}, "run_times": {"this_calculation": ["r²SCAN single point with force-theorem magnetic anisotropy, stopped by an error, 3 runs (12 atoms, 216 k-points, spin-polarised): 35 to 86 s each on 16 vCPUs, summing to 2.8 min."]}}